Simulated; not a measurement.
{"formula": "GaSnIBr4", "space_group": "C2/m", "property": "one free layer's structure and bands, and the energy to peel it off the crystal", "method": {"name": "r²SCAN+rVV10, with HSE06 for the gap that is marked so", "program": "dft", "known_error": "In our tests its exfoliation energies lay within the wide scatter of measurements for three crystals and 35% under the one measurement for a fourth, the gaps of 11 monolayers were on average a fifth narrower than tunnelling spectra give on a substrate (which itself narrows them), and the ionisation energies of three dichalcogenides were within 0.15 eV of the usual values on a substrate, so that with the narrow gaps their affinities came out 0.4 to 0.6 eV too large, while wide-gap BN's ionisation energy was 1.5 eV too small. Those tests were all without HSE06."}, "notes": ["Here k is in the reciprocal vectors of the layer's cell.", "The layer's other figures leave out spin–orbit coupling.", "The shortest contact between the crystal's layers is Br–Br.", "The layer was relaxed with about 14 Å of vacuum between its images, keeping its symmetry, and wasn't tested for distortions or unstable vibrations. Its cell is converged to about 0.3% by its stress, with any steps made between relaxations in fixed cells.", "The space group and the ground state are the bulk crystal's, as are the sizes of the errors in the later notes, though their warnings about the method hold for the layer too.", "The remaining notes are on the crystal's structure and ground state.", "The gap of a halide in r²SCAN+rVV10 is typically 25 to 35% too narrow, by our tests."], "caution": "Some of these results are doubtful; see the notes after them.", "structure": {"free_layer": {"layer_group_in_its_standard_setting": "c2/m11", "cell": {"a": 9.514, "b": 10.463, "gamma": 117.04}, "columns": ["element", "x", "y", "height_Å"], "atoms": [["Ga", 0.1711, 0.3422, -0.309], ["Ga", 0.8289, 0.6578, 0.309], ["Sn", 0.6155, 0.2309, -0.368], ["Sn", 0.3845, 0.7691, 0.368], ["I", 0.4736, 0.9471, -2.027], ["I", 0.5264, 0.0529, 2.027], ["Br", 0.7873, 0.5745, -1.857], ["Br", 0.2684, 0.5367, -1.806], ["Br", 0.2841, 0.1892, -0.831], ["Br", 0.9051, 0.1892, -0.831], ["Br", 0.0949, 0.8108, 0.831], ["Br", 0.7159, 0.8108, 0.831], ["Br", 0.7316, 0.4633, 1.806], ["Br", 0.2127, 0.4255, 1.857]], "relaxed_in": "r²SCAN+rVV10"}, "bulk_crystal": {"cell": {"a": 14.458, "b": 9.43, "c": 10.14, "beta": 118.46}, "sites": [["Ga", "4i", 0.1904, 0, 0.3154], ["Sn", "4i", 0.3578, 0, 0.7819], ["I", "4i", 0.4166, 0, 0.1187], ["Br", "4i", 0.0977, 0, 0.4467], ["Br", "4i", 0.3708, 0, 0.4851], ["Br", "8j", 0.1513, 0.1911, 0.1468]], "relaxed_in": "r²SCAN+rVV10", "starting_structure": "a calculated one from the Alexandria database"}}, "values": {"exfoliation_energy_meV_per_Å2": 5.3, "exfoliation_energy_meV_per_atom": 33, "exfoliation_energy_from_a_better_stacking_meV_per_Å2": 8.0, "layer_band_gap_eV": 2.91, "layer_gap_is_direct": null, "layer_least_direct_gap_eV": 2.91, "layer_least_direct_gap_at": "a point near k = (0.48, −0.24)", "layer_band_gap_hse06_eV": 3.39, "layer_band_gap_with_spin_orbit_eV": 2.84, "layer_ionisation_energy_eV": 6.55, "layer_electron_affinity_eV": 3.64, "layer_magnetic_order": "none", "layer_thickness_between_outermost_nuclei_Å": 4.05, "layer_strain_when_freed_percent": {"least": 0.9, "greatest": 1.0}, "layer_spacing_in_the_crystal_Å": 6.98, "shortest_contact_between_layers_Å": 3.47}, "ground_state": {"method": "r²SCAN+rVV10", "program": "dft", "energy_above_hull_meV_per_atom": 60, "magnetic_order": "none"}, "notes_on_the_results": {"notes": ["By an estimate from runs of rigid layers, the crystal would gain 2.6 meV/Å² by sliding its layers to another stacking.", "The layer's gap comes out indirect, with its valence top at k = (0.5, 0) and its conduction bottom at a point near k = (0.48, −0.24), but by under 0.1 eV, too little for the method to settle.", "In HSE06, by the DFT code, at the same positions and without spin–orbit coupling, the layer's gap is 3.39 eV, direct or nearly so. The crystal's gap in HSE06 is 3.45 eV.", "In the DFT code's r²SCAN+rVV10, the layer's gap is 2.84 eV with spin–orbit coupling and 2.91 eV without."]}, "run_times": {"this_property": ["r²SCAN+rVV10 single point, 16 runs (14 atoms): from 11 s (36 k-points) to 39 s (9 k-points, cell with vacuum) on 4 vCPUs, summing to 6.3 min.", "r²SCAN+rVV10 single point, 60 runs (14 atoms, 36 k-points): 4 to 20 s each on 16 vCPUs, summing to 9.2 min.", "r²SCAN+rVV10 relaxation in a fixed cell, 4 runs (14 atoms, 9 k-points, cell with vacuum): from 9 s (6 steps) to 31 s (8 steps) on 16 vCPUs, summing to 89 s.", "r²SCAN+rVV10 single point with band energies, 6 runs (14 atoms, 9 k-points, cell with vacuum): from 14 s (bands at 33 k-points) to 53 s (bands at 59 k-points) on 16 vCPUs, summing to 3.3 min.", "HSE06 single point with band energies, 2 runs (14 atoms): 10 s (18 k-points, bands at 1 k-point) and 15 s (3 k-points, bands at 3 k-points, cell with vacuum) on 32 vCPUs (AMD EPYC).", "r²SCAN+rVV10+SOC single point with band energies (14 atoms, 4 k-points, bands at 10 k-points, cell with vacuum): 34 s on 16 vCPUs (Intel Xeon).", "Together these used 4.5 vCPU-hours."]}}